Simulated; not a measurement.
{"formula": "GaAs", "space_group": "F-43m", "property": "a dopant's or impurity's charge states, levels and formation energy", "of": {"defect": "interstitial F"}, "series": ["Guests between the atoms in GaAs (F-43m)", "F between the atoms in different crystals"], "results": {"r²SCAN": {"method": {"name": "r²SCAN supercell at one k-point, searched from several starting structures in PBEsol, corrected for its size, and set against HSE06's band edges, with the energies of the states that are stable or nearly so from a larger supercell of 128 atoms at four k-points", "program": "VASP 6.6.1 for the supercells and the alignment of the band edges, and our DFT code for the host's permittivities, gap in HSE06 and competing phases, with our own scripts for the search, the relaxations and the size correction", "known_error": "As it's run here, against 10 measured levels of interstitials (all in Si or Ge), this method was 0.08 eV off on average, or 7% of the gap (18% at worst), where guessing mid-gap is 27% off. Any that it didn't find in the gap (2) count as at its edge. That passed our mark. The tests of the method as it's run here weren't blind: the calculation, and our rules for which values count, were refined after results on those cases had been seen, though nothing was fitted to them. Formation energies were checked only for 8 interstitial 3d metals in Si, and were 0.43 eV (16%) from measured ones on average, and mostly too low.", "formation_energies": "They are VASP's, all raised by 0.04 eV, which is our DFT code's difference from it on single points at a charge of −1, each with its own elements. That is because VASP's PAW files here are lighter."}, "values": {"host_band_gap_in_HSE06_eV": 1.36, "stable_charges": [1, -1], "further_charges_may_be_stable": true, "transition_levels": [{"charges": "+1/-1", "above_valence_band_eV": 0.1, "below_conduction_band_eV": 1.26}], "formation_energy_with_fermi_level_at_valence_band_top_eV": {"+1": 1.89, "-1": 2.08}, "formation_energy_with_fermi_level_in_mid_gap_eV": 1.4, "growth_for_these_energies": {"favours_the_defect": "most", "chemical_potentials_from_elements_at_0_K_eV": {"F": -3.58}, "in_equilibrium_with": ["elemental As", "solid GaF₃ from the Materials Project"]}}, "bader_charges": {"method": "Bader's partition of r²SCAN's density in our DFT code, on VASP's structures and spins, in units of e. They are usually much smaller than formal charges.", "by_the_cell's_charge": {"+1": {"guest": -0.75, "nearest_neighbours": [{"element": "Ga", "count": 1, "mean_charge": 0.97, "in_the_perfect_crystal": 0.77}, {"element": "As", "count": 1, "mean_charge": -0.11, "in_the_perfect_crystal": -0.77}]}, "−1": {"guest": -0.85, "nearest_neighbours": [{"element": "Ga", "count": 4, "mean_charge": 0.89, "in_the_perfect_crystal": 0.77}]}}}, "second_code": {"method": "Our DFT code repeated the stable states in r²SCAN as single points on VASP's structures and spins, with its own PAW files and its own energies of the elements. It then searched each for a lower electronic state, with the spin free and the atoms held. The structures, the band edges, any change in a larger supercell and any hydrogen-like estimate are taken from the first calculation, so those aren't checked.", "levels_above_valence_band": {"(+1/−1)": {"VASP_eV": 0.1, "dft_eV": 0.11, "difference_as_percent_of_the_gap": 0.7}}, "formation_energy_from_the_elements_in_mid_gap": {"VASP_eV": -2.22, "dft_eV": -2.18, "difference_as_percent": 1.8}, "search_by_charge": {"+1": "It found no state more than 0.05 eV lower.", "−1": "It found no state more than 0.05 eV lower."}}}, "HSE06": {"method": {"name": "HSE06 supercell at one k-point, with the atoms relaxed from where r²SCAN left them after a search in PBEsol, and corrected for its size, with r²SCAN's changes of energy in a larger supercell of 128 atoms at four k-points", "program": "Our DFT code, after the semilocal runs in VASP 6.6.1, with our own scripts for the search, the relaxations and the size correction", "known_error": "As it's run here, against 9 measured levels of interstitials (all in Si or Ge), this method was 0.13 eV off on average, or 12% of the gap (28% at worst), where guessing mid-gap is 26% off. Any that it didn't find in the gap (2) count as at its edge. That missed our pass mark, since it lacked over a fifth of the levels. It gave no value for 1 more. The tests of the method as it's run here weren't blind: the calculation, and our rules for which values count, were refined after results on those cases had been seen, though nothing was fitted to them."}, "values": {"host_band_gap_eV": 1.36, "stable_charges": [1, -1], "transition_levels": [{"charges": "+1/-1", "above_valence_band_eV": 0.19, "below_conduction_band_eV": 1.16}]}}, "DD-RSH-CAM": {"method": {"name": "DD-RSH-CAM supercell at one k-point, with the atoms relaxed from where r²SCAN left them after a search in PBEsol, and corrected for its size, with r²SCAN's changes of energy in a larger supercell of 128 atoms at four k-points", "program": "Our DFT code, after the semilocal runs in VASP 6.6.1, with our own scripts for the search, the relaxations and the size correction", "known_error": "As it's run here, against 9 measured levels of interstitials (all in Si or Ge), this method was 0.23 eV off on average, or 20% of the gap (54% at worst), and mostly too high, where guessing mid-gap is 26% off. Any that it didn't find in the gap (2) count as at its edge. That missed our pass mark, since it lacked over a fifth of the levels. It gave no value for 1 more. The tests of the method as it's run here weren't blind: the calculation, and our rules for which values count, were refined after results on those cases had been seen, though nothing was fitted to them."}, "values": {"host_band_gap_eV": 1.57, "stable_charges": [1, -1], "transition_levels": [{"charges": "+1/-1", "above_valence_band_eV": 0.2, "below_conduction_band_eV": 1.37}]}}}, "agreement": "The functionals r²SCAN, HSE06 and DD-RSH-CAM agree that this defect can turn positive (a donor level) or negative (an acceptor level), and that it is stable at a charge of +1 and −1. A level counts here however deep it is, and needn't dope the crystal. Further charges may be stable in r²SCAN. The one level that can be compared is (+1/−1): r²SCAN, HSE06 and DD-RSH-CAM put it 7%, 14% and 13% of the way up their gaps, and differ by 7% of the gap. These results aren't independent: the hybrids start from r²SCAN's structures and spins, or from each other's, and try no other charge, and r²SCAN takes HSE06's band edges.", "formation_energy_from_the_elements_in_mid_gap": {"about": "The guest comes from its element at 0 K, and any atom that it replaces returns to its own, so no compound limits their chemical potentials. The Fermi level is in the middle of HSE06's gap, and each method has its own lowest charge there. The elements have r²SCAN's structures and magnetic orders in each method, but for weak moments and moves worth under 0.05 eV, and any change that r²SCAN found in a larger supercell is added in each. Unless it's noted otherwise, the r²SCAN and rev-vdW-DF2 values are VASP's, shifted by our DFT code's difference from it on single points in r²SCAN. The HSE06 value comes from the same code and supercells as its levels, with no dispersion forces. The rev-vdW-DF2 value comes from single points in VASP on r²SCAN's structures and spins, at each charge within 0.5 eV of the lowest in r²SCAN. HSE06's and rev-vdW-DF2's formation energies haven't been checked against measurements.", "r²SCAN": {"program": "VASP, shifted towards our DFT code", "charge": -1, "energy_eV": -2.18}, "HSE06": {"program": "our DFT code", "charge": -1, "energy_eV": -1.86, "by_charge_with_fermi_level_at_valence_band_top_eV": {"+1": -1.57, "−1": -1.19}}, "rev-vdW-DF2": {"program": "VASP, shifted towards our DFT code", "charge": -1, "energy_eV": -2.19}, "agreement": {"on_the_sign": "they agree", "spread_eV": 0.33, "spread_as_percent_of_the_mean_size": 16}}, "explaining_quantities": {"about": "These are for the first supercell, and the charges that came out stable, except those whose energy is only an estimate. Each functional relaxes from the last one's structure, and stops once it's predicted to gain under 8 meV more (16 in r²SCAN, after its first step), so distances may be a few hundredths of an Å off its own minimum, or still the last one's. One k-point can split bonds that should be equal, by as much as 6% for a soft centre in a narrow gap, and so a splitting of that size doesn't show a real distortion. A guest's move off its site may be false too. Orbitals are Kohn–Sham ones at the supercell's one k-point, which misses the band edges, and count from that functional's own valence-band top with no correction for the cell's charge, so they aren't transition levels. The nearest atoms needn't all be bonded.", "host_band_edges_on_r²SCAN's_structure_with_the_mean_potentials_aligned": {"r²SCAN": {"valence_band_top_eV": 0.0, "conduction_band_bottom_eV": 0.93}, "HSE06": {"valence_band_top_eV": -0.17, "conduction_band_bottom_eV": 1.19}}, "host_static_permittivity_in_r²SCAN_principal_values": [13.6, 13.6, 13.6], "r²SCAN": {"moments_and_shares": "within VASP's atomic spheres", "by_charge": {"+1": {"nearest_atoms_Å": {"Ga": [1.94, 2.93], "As": [2.01, 2.87]}, "largest_move_of_a_host_atom_Å": 0.62, "the_cell's_moment_μB": 0, "highest_filled_orbital": {"eV": -0.29, "percent_on_the_guest": 1}, "lowest_empty_orbital": {"eV": 1.4, "percent_on_the_guest": 13}}, "-1": {"no_atom_moved_in_this_functional": true, "nearest_atoms_Å": {"Ga": [2.22, 2.25, 2.34, 2.46]}, "largest_move_of_a_host_atom_Å": 0.2, "the_cell's_moment_μB": 0, "highest_filled_orbital": {"eV": -0.09, "percent_on_the_guest": 0}, "lowest_empty_orbital": {"eV": 1.9, "percent_on_the_guest": 0}}}}, "HSE06": {"moments_and_shares": "Hirshfeld's and Voronoi's, in our DFT code", "by_charge": {"+1": {"nearest_atoms_Å": {"As": [1.9, 2.91], "Ga": [1.91, 3.06]}, "largest_move_of_a_host_atom_Å": 0.59, "the_cell's_moment_μB": 0, "highest_filled_orbital": {"eV": -0.35, "percent_on_the_guest": 0}, "lowest_empty_orbital": {"eV": 2.04, "percent_on_the_guest": 10}}, "-1": {"nearest_atoms_Å": {"Ga": [2.23, 2.26, 2.35, 2.47]}, "largest_move_of_a_host_atom_Å": 0.19, "the_cell's_moment_μB": 0, "highest_filled_orbital": {"eV": -0.15, "percent_on_the_guest": 0}, "lowest_empty_orbital": {"eV": 2.35, "percent_on_the_guest": 0}}}}, "DD-RSH-CAM": {"moments_and_shares": "Hirshfeld's and Voronoi's, in our DFT code", "by_charge": {"+1": {"nearest_atoms_Å": {"Ga": [1.88, 3.02], "As": [1.89, 2.94]}, "largest_move_of_a_host_atom_Å": 0.57, "the_cell's_moment_μB": 0, "highest_filled_orbital": {"eV": -0.33, "percent_on_the_guest": 0}, "lowest_empty_orbital": {"eV": 2.07, "percent_on_the_guest": 9}}, "-1": {"no_atom_moved_in_this_functional": true, "nearest_atoms_Å": {"Ga": [2.22, 2.25, 2.34, 2.46]}, "largest_move_of_a_host_atom_Å": 0.2, "the_cell's_moment_μB": 0, "highest_filled_orbital": {"eV": -0.13, "percent_on_the_guest": 0}, "lowest_empty_orbital": {"eV": 2.42, "percent_on_the_guest": 0}}}}}, "structure": {"host": {"relaxed_in": "r²SCAN", "relaxed_by": "our DFT code", "cell": {"a": 5.668}, "sites": [["Ga", "4a", 0, 0, 0], ["As", "4c", 0.25, 0.25, 0.25]], "starting_structure": "a measured one from the Crystallography Open Database"}, "defect_in_r²SCAN": {"supercell_vectors_Å": [[-8.502, 0.0, 8.502], [0.0, 8.502, 8.502], [-8.502, 8.502, 0.0]], "the_16_nearest_atoms_from_the_guest_by_charge_Å": {"+1": [["Ga", -0.66, 1.62, 0.84], ["As", 1.5, -0.25, -1.31], ["As", -1.93, 0.0, 2.13], ["Ga", -0.26, -1.51, -2.5], ["Ga", 2.67, -1.49, 0.48], ["As", -1.67, -2.76, -0.91], ["As", -1.75, 2.82, -0.92], ["Ga", -3.15, -1.4, 0.51], ["As", 1.1, -2.75, 1.86], ["As", 1.13, 2.78, 1.92], ["Ga", -0.32, -1.4, 3.35], ["Ga", 2.53, 1.69, -2.34], ["As", -1.71, -0.01, -3.77], ["Ga", -3.14, 1.37, -2.32], ["Ga", -0.3, -4.23, 0.49], ["As", 3.97, -0.01, 1.92]], "-1": [["Ga", -1.27, 1.26, -1.32], ["Ga", 1.34, 1.28, 1.29], ["Ga", -1.33, -1.39, 1.33], ["Ga", 1.42, -1.44, -1.41], ["As", 0.02, 2.88, -0.02], ["As", 0.02, -0.05, 2.88], ["As", -2.89, -0.05, -0.01], ["As", 0.04, -0.07, -2.91], ["As", 2.91, -0.06, -0.03], ["As", 0.03, -2.93, -0.03], ["Ga", -1.4, 4.24, 1.41], ["Ga", -1.4, 1.37, 4.26], ["Ga", -4.26, 1.37, 1.4], ["Ga", 1.44, 4.24, -1.44], ["Ga", 1.44, -1.47, 4.25], ["Ga", -4.25, -1.47, -1.44]]}}}, "notes": {"on all the methods": ["Charges from +1 to −1 were calculated, in a supercell of 54 atoms whose images lie 12.0 Å apart. There, at one mean-value k-point, away from Γ, VASP relaxed 40 defect structures with PBEsol, and then, with r²SCAN, the best at each charge that the defect held. A relaxation stops, often at its first step in the second functional, once it is predicted to gain under 4 meV more in the first or 8 meV in the second (16 after its first step), and that gain is counted. One that runs out of steps may have up to 50 meV left. The size correction (after Kumagai and Oba) uses a static permittivity of 13.6. Of the structures in PBEsol, 24 began from random places, at charges of +1 and −1, and three of these came to no usable end. Where PBEsol left other forms near the best there, the lowest few were relaxed in r²SCAN too. Last, four in PBEsol began from the best structure of a nearby charge. That stage found no clearly lower state that is counted. Since the first supercell's size can decide between close structures, three more of them, at a charge of +1, were relaxed in r²SCAN in a larger one too. No clearly lower state came of that.", "Only its likeliest places and some random ones were calculated, so a lower one may have been missed.", "A guest that takes a host atom's site, and leaves that atom between the others, can count as this defect too, but the search often misses such forms. The values aren't compared with those of the two as separate defects, which may cost less.", "Only the nearest neighbours are listed, so longer bonds may be left out.", "Every value leaves out spin–orbit coupling, which in r²SCAN narrows the host's gap by 0.11 eV (11%).", "The host was relaxed with its symmetry kept. On a coarser k-mesh that both codes took, VASP's gap with the supercell's PAW files differs from our DFT code's in HSE06 by −0.016 eV (−1.2%), and in DD-RSH-CAM by −0.075 eV (−4.7%). The conduction-band bottom is set by our DFT code's gap, so depths below it from VASP's cells would change by as much against VASP's own.", "DD-RSH-CAM's share of exact exchange comes from the electronic permittivity in r²SCAN, and wasn't made self-consistent. Fitted to the screening in the random-phase approximation on r²SCAN's bands, its inverse range is 1.20 Å⁻¹.", "The search can still miss a lower structure. In 91 settled defects of a random sample, twelve further random starting structures at each charge that they held lowered the least energy at some Fermi level by over 0.1 eV in 11, in r²SCAN's first supercell. The median of those falls was 0.4 eV (17% of the gap), and the largest 1.9 eV. Counting unstable charges too, 27 of 424 states fell by over 0.1 eV. This record's values include no such further random structures.", "To scale any error here, 0.1 eV is 7.4% of this crystal's gap in HSE06. The tests and other runs of ours that the methods' notes cite mostly used earlier builds of the programs."], "on r²SCAN": ["Aligned by the mean electrostatic potential, HSE06's valence-band top lies 0.17 eV below r²SCAN's, and its conduction-band bottom 0.25 eV above r²SCAN's, whose gap is 0.93 eV with the supercell's settings. Unless it is said below, a deep level stays put while those edges move, so its depth changes by that edge's shift.", "With r²SCAN, VASP also relaxed the states that are stable or nearly so in a larger supercell, of 128 atoms whose images lie 16.0 Å apart, and corrected them likewise. That changed their energies by +0.35 eV at +1, +0.10 eV at 0 and −0.01 eV at −1. In that cell they and the perfect crystal were last relaxed with four k-points in place of one, which by itself changed their energies by up to 0.18 eV. The results include those changes, while the structures are the first cell's. Any other charge takes the change of the nearest one that was repeated. Counting from the valence-band top, the first cell alone gave (+1/−1) at 0.28 eV. A still larger cell might move (+1/−1) by up to as much again, either way.", "The level (+1/−1) takes more than one electron at once, but there the charge 0 lies 0.07 eV higher by a hydrogen-like estimate, so near that a negative U isn't shown.", "At a charge of −1, it has 4 Ga at 2.22 to 2.46 Å. At a charge of +1, it has 1 Ga at 1.94 Å and 1 As at 2.01 Å.", "From its element at 0 K, whatever else that would form, it costs 3.58 eV less.", "F₂ is taken as no richer than at 1000 K and 1 bar, and all else is at 0 K.", "The level (+1/−1) lies so near the valence-band top that the charge +1 may not be stable.", "The chemical potentials rest on energies at 0 K in r²SCAN, by our DFT code, of the elements, the host and any competing phases, each relaxed within its symmetry and searched for lower magnetic states in small cells. Those phases were picked from lists of known and predicted crystals by earlier calculations and learned potentials' estimates, so one may have been missed. Unmeasured cells that seem to be only the host with a little of the guest weren't counted."], "on HSE06": ["Our DFT code then relaxed the perfect cell and three of the defect's structures in HSE06, on the same lattice. The perfect cell's atoms hardly moved. The valence-band top is the perfect cell's highest level, moved by HSE06's step from its k-point to the true top, and the gap of 1.4 eV is HSE06's by our DFT code.", "At each structure's end our DFT code searched for a lower electronic state, with the net spin free. The atoms were held in that search, so it can miss a state that is lower only once they have moved. For the states that count it found none more than 0.03 eV lower.", "With r²SCAN, VASP also relaxed the states that are stable or nearly so in a larger supercell, of 128 atoms whose images lie 16.0 Å apart, and corrected them likewise. That changed their energies by +0.35 eV at +1, +0.10 eV at 0 and −0.01 eV at −1. In that cell they and the perfect crystal were last relaxed with four k-points in place of one, which by itself changed their energies by up to 0.18 eV. HSE06 wasn't run in that cell, and its energies at those charges are given the same changes. A still larger cell might move a level by up to as much again, either way. Any other charge takes the change of the nearest one that was repeated.", "As the Fermi level rises through the gap, the defect's charge goes from +1 to −1. (+1/−1) lies 0.19 eV above the valence-band top and 1.16 eV below the conduction-band bottom. It takes more than one electron at once (negative U), and there the charge 0 lies 0.16 eV higher by a hydrogen-like estimate.", "Counting from the valence-band top, the study from r²SCAN's energies, in the same gap, has (+1/−1) at 0.10 eV.", "At a charge of −1, it has 4 Ga at 2.23 to 2.47 Å. At a charge of +1, it has 1 As at 1.90 Å and 1 Ga at 1.91 Å.", "The defect's own relaxation in HSE06 gained 0.07 eV at +1, 0.01 eV at 0 and 0.01 eV at −1."], "on DD-RSH-CAM": ["Our DFT code then relaxed the perfect cell and three of the defect's structures in DD-RSH-CAM, on the same lattice. The perfect cell's atoms hardly moved. The valence-band top is the perfect cell's highest level, moved by DD-RSH-CAM's step from its k-point to the true top, and the gap of 1.6 eV is DD-RSH-CAM's by our DFT code. DD-RSH-CAM's share of exact exchange falls from 100% at short range to 9% at long range, which is the inverse of the crystal's electronic permittivity, and is half way between at 0.4 Å.", "At each structure's end our DFT code searched for a lower electronic state, with the net spin free. The atoms were held in that search, so it can miss a state that is lower only once they have moved. For the states that count it found none more than 0.03 eV lower.", "With r²SCAN, VASP also relaxed the states that are stable or nearly so in a larger supercell, of 128 atoms whose images lie 16.0 Å apart, and corrected them likewise. That changed their energies by +0.35 eV at +1, +0.10 eV at 0 and −0.01 eV at −1. In that cell they and the perfect crystal were last relaxed with four k-points in place of one, which by itself changed their energies by up to 0.18 eV. DD-RSH-CAM wasn't run in that cell, and its energies at those charges are given the same changes. A still larger cell might move a level by up to as much again, either way. Any other charge takes the change of the nearest one that was repeated.", "As the Fermi level rises through the gap, the defect's charge goes from +1 to −1. (+1/−1) lies 0.20 eV above the valence-band top and 1.37 eV below the conduction-band bottom. It takes more than one electron at once (negative U), and there the charge 0 lies 0.17 eV higher by a hydrogen-like estimate.", "Counting from the valence-band top, the study from r²SCAN's energies, in HSE06's gap of 1.4 eV, has (+1/−1) at 0.10 eV. That puts (+1/−1) 1.26 eV below HSE06's conduction-band bottom.", "At a charge of −1, it has 4 Ga at 2.22 to 2.46 Å. At a charge of +1, it has 1 Ga at 1.88 Å and 1 As at 1.89 Å.", "The defect's own relaxation in DD-RSH-CAM gained 0.10 eV at +1, 0.04 eV at 0 and 0.00 eV at −1."]}, "run_times": ["HSE06 single point, with a search for lower states, in our DFT code (54 atoms): 15 s on one H200.", "HSE06 relaxation, with a search for lower states, in our DFT code, 4 runs (54 to 55 atoms): 11 to 18 s each on one H200.", "HSE06 band edges of the host in our DFT code (2 atoms): 8 s on 16 vCPUs (AMD EPYC).", "DD-RSH-CAM single point, with a search for lower states, in our DFT code (54 atoms): 25 s on one H200.", "DD-RSH-CAM relaxation, with a search for lower states, in our DFT code, 4 runs (54 to 55 atoms): 12 to 28 s each on one H200.", "DD-RSH-CAM band edges of the host in our DFT code (2 atoms): 12 s on 16 vCPUs (AMD EPYC).", "HSE06 single point of a reference in our DFT code (2 atoms): 5 s on 8 vCPUs (AMD EPYC).", "r²SCAN single point, with a search for lower states, in our DFT code, 3 runs (54 to 55 atoms): 50 to 144 s each on 8 vCPUs (AMD EPYC, Intel Xeon).", "r²SCAN single point of a reference in our DFT code (2 atoms): 5 s on 8 vCPUs (AMD EPYC)."]}